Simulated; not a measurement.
{"formula": "Ta6CrRu5", "space_group": "Cmmm", "property": "a calculation that gave no result", "of": {"calculation": "magnetocrystalline anisotropy", "settings": {"functional": "r2SCAN", "self-consistent": false}}, "method": {"name": "magnetocrystalline anisotropy, for the crystal as relaxed in r²SCAN", "program": "dft"}, "notes": ["The remaining notes are on the crystal's structure and ground state.", "r²SCAN puts the magnetic metals Cr, Fe and Co too low in energy beside many of their compounds, so one that has been made can seem unstable, most of all where that element is among its competing phases."], "caution": "The crystal's structure or ground state is in some doubt; see the notes after the results.", "structure": {"cell": {"a": 4.412, "b": 13.267, "c": 6.358}, "sites": [["Ta", "4k", 0, 0, 0.2414], ["Ta", "8n", 0, 0.3377, 0.2459], ["Cr", "2b", 0.5, 0, 0], ["Ru", "2c", 0.5, 0, 0.5], ["Ru", "4i", 0, 0.1699, 0], ["Ru", "4j", 0, 0.1685, 0.5]], "relaxed_in": "r²SCAN", "starting_structure": "a calculated one from the Alexandria database"}, "ground_state": {"method": "r²SCAN", "program": "dft", "energy_above_hull_meV_per_atom": 52, "magnetic_order": "ferromagnetic", "kind_of_order_is_decided_in_this_method": false}, "notes_on_the_results": {"notes": ["The anisotropy is not settled, since the spins' response to spin–orbit coupling could not be solved.", "The remaining notes are on the crystal's structure and ground state.", "The magnetic order is undecided, since the lowest states are too close to rank with confidence. DFT often gives a metal weak moments that the real one lacks, so this one's may not be real."]}, "run_times": {"this_calculation": ["r²SCAN single point with force-theorem magnetic anisotropy, stopped by an error (12 atoms, 300 k-points, spin-polarised): 35 s on 16 vCPUs (AMD EPYC)."]}}